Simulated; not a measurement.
{"formula": "NbVC2", "space_group": "R-3m", "property": "optical response and colour of a metal", "method": {"name": "r²SCAN", "program": "dft", "known_error": "In our tests on 21 metals, its reflectance near 633 nm missed the measured one by 4 percentage points in the median, but by 19 to 28 in copper, TiN and AuAl₂, and in an earlier test by 38 in VN."}, "notes": ["The spectrum is that of independent particles, without local fields or spin–orbit coupling. The free electrons' damping isn't calculated, but taken as 0.1 eV. The transitions between bands are smeared by 0.1 eV, and their lifetimes, which would smooth peaks and dips, are left out.", "A reflectance is a flat surface's at normal incidence, and the colour is that of its mirror reflection in daylight. They and ε are means over polarisations. The film is free-standing and has that mean ε, and the sunlight is AM1.5G. The sphere is far smaller than the wavelength, and a value for a range is a mean over photon energy. The dip is the lowest clear local minimum from 390 to 750 nm, and its place is only rough.", "These are the figures of the magnetic order that is given, and can change much with that order. The plasma energy and colour can be far off if the moments are false.", "The lowest plasmon is taken as the first energy at which ε₁ rises through zero with an ε₂ under 2, or under 5 if that zero is sharp. The strongest peak of energy loss can lie far higher. Over 8 eV ε₁ often grazes zero, so the plasmon can be many eV wide, and another zero could have counted. Its energy hasn't been tested against measurement."], "caution": "The crystal's structure or ground state is in some doubt; see the notes after the results.", "structure": {"cell": {"a": 3.071, "c": 14.882}, "sites": [["Nb", "3a", 0, 0, 0], ["V", "3b", 0, 0, 0.5], ["C", "6c", 0, 0, 0.2451]], "relaxed_in": "r²SCAN", "starting_structure": "a calculated one from the Alexandria database"}, "values": {"unscreened_plasma_energy_of_free_electrons_eV": 4.74, "polarisation_of_plasmon_and_onset": "none, as they are those of the mean ε", "lowest_plasmon_eV": 23.93, "interband_onset_eV": null, "reflectance_percent": {"450 nm": 47, "550 nm": 46, "633 nm": 44, "650 nm": 45}, "permittivity_at_633_nm": {"ε1": 3.7, "ε2": 14}, "dip_in_reflectance": {"wavelength_nm": 620, "reflectance_percent": 44}, "interband_ε2": {"0.5 eV": 109, "0.75 eV": 58, "1 eV": 35, "1.25 eV": 19, "1.5 eV": 15, "2 eV": 14, "3 eV": 19, "5 eV": 13}, "colour_CIELAB": {"L*": 73, "a*": 0, "b*": -2, "C*": 2}, "sunlight_absorbed_by_an_opaque_piece_percent": 42, "daylight_through_a_10_nm_film_percent": 28, "width_of_hyperbolic_range_eV": null, "absorption_of_a_small_sphere_in_water_um2_per_um3": {"400 to 700 nm": 13, "700 to 1350 nm": 6.8}, "mean_interband_ε2_from_800_to_2500_nm": 41}, "ground_state": {"method": "r²SCAN", "program": "dft", "energy_above_hull_meV_per_atom": 84, "magnetic_order": "antiferromagnetic", "kind_of_order_is_decided_in_this_method": false}, "notes_on_the_results": {"notes": ["The DFT code found the electrons' ground state again for the spectrum, with its own PAW datasets, at the structure that an earlier build had relaxed. The spectrum's ε₁ includes, at each photon energy, the part from the empty bands above those that are summed, and from the atoms' cores where their datasets allow that.", "The mean ε₁ first rises through zero at 1.75 eV, but with an ε₂ of 14 that is too damped to count as a plasmon. The lowest zero that is sharp, or has little loss, is the plasmon at 23.93 eV.", "Up to 8 eV, the mean ε₂ of the transitions between bands has a local peak of 20 at 2.9 eV. It is already over 1 at 0.3 eV, the lowest energy that is looked at, so no onset is given. A clear window, in which it stays under 1 just above the plasmon, is looked for only where the plasmon lies under 5 eV.", "At 633 nm, depending on the polarisation, it reflects 45% across c and 43% along c, a contrast of 3 points by the unrounded values.", "The absorption of a small sphere of it in water has no strong, clear peak between 0.5 and 5 eV, but rises to 38 μm² per μm³ by 5 eV. The sphere's plasmon needs ε₁ near −3.5 and a small ε₂.", "From 3.31 eV to 3.86 eV, ε₁ is negative for one polarisation and positive for another, and that is the widest of several such stretches. But to count as hyperbolic it has to be larger in size than ε₂ in both, and no such range is 0.05 eV wide. Within that stretch it comes nearest at 3.50 eV, where ε is 1.1 + 14i across c and −1.3 + 16i along c.", "The order of its spins splits polarisations that the structure makes alike, so its contrast between polarisations and any hyperbolic range may owe something to that order, and aren't given as values.", "The remaining notes are on the crystal's structure and ground state.", "The magnetic order is undecided, since the lowest states are too close to rank with confidence. DFT often gives a metal weak moments that the real one lacks, so this one's may not be real."]}, "run_times": {"this_property": ["r²SCAN single point with independent-particle optics (8 atoms, 2,662 k-points, 50 empty bands, k·p interpolation between the k-points, spin-polarised): 66 s on 16 vCPUs (Intel Xeon)."]}}